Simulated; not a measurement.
{"formula": "Hf2ZrCu6", "space_group": "P6/mmm", "property": "optical response and colour of a metal", "method": {"name": "r²SCAN", "program": "dft", "known_error": "In our tests on 21 metals, its reflectance near 633 nm missed the measured one by 4 percentage points in the median, but by 19 to 28 in copper, TiN and AuAl₂, and in an earlier test by 38 in VN."}, "notes": ["The spectrum is that of independent particles, without local fields or spin–orbit coupling. The free electrons' damping isn't calculated, but taken as 0.1 eV. The transitions between bands are smeared by 0.1 eV, and their lifetimes, which would smooth peaks and dips, are left out.", "A reflectance is a flat surface's at normal incidence, and the colour is that of its mirror reflection in daylight. They and ε are means over polarisations. The film is free-standing and has that mean ε, and the sunlight is AM1.5G. The sphere is far smaller than the wavelength, and a value for a range is a mean over photon energy.", "r²SCAN puts the filled d bands of Cu too high, so any transitions from them begin too low, in a true metal by some tenths of an eV.", "The lowest plasmon is taken as the first energy at which ε₁ rises through zero with an ε₂ under 2, or under 5 if that zero is sharp. The strongest peak of energy loss can lie far higher. Over 8 eV ε₁ often grazes zero, so the plasmon can be many eV wide, and another zero could have counted. Its energy hasn't been tested against measurement."], "values": {"unscreened_plasma_energy_of_free_electrons_eV": 4.41, "least_unscreened_plasma_energy_over_polarisations_eV": 4.19, "polarisation_of_plasmon_and_onset": "along c", "lowest_plasmon_eV": 14.3, "interband_onset_eV": null, "reflectance_percent": {"450 nm": 50, "550 nm": 64, "633 nm": 66, "650 nm": 67}, "permittivity_at_633_nm": {"ε1": -14, "ε2": 26}, "interband_ε2": {"0.5 eV": 59, "0.75 eV": 50, "1 eV": 43, "1.25 eV": 46, "1.5 eV": 38, "2 eV": 24, "3 eV": 12, "5 eV": 5.8}, "plasmonic_quality_−ε1/ε2_at_633_nm": 0.53, "colour_CIELAB": {"L*": 83, "a*": -1, "b*": 11, "C*": 11}, "sunlight_absorbed_by_an_opaque_piece_percent": 36, "daylight_through_a_10_nm_film_percent": 22, "width_of_hyperbolic_range_eV": 0.0, "absorption_of_a_small_sphere_in_water_um2_per_um3": {"400 to 700 nm": 17, "700 to 1350 nm": 4.0}, "mean_interband_ε2_from_800_to_2500_nm": 47}, "structure": {"cell": {"a": 7.355, "c": 2.861}, "sites": [["Hf", "2c", "1/3", "2/3", 0], ["Zr", "1a", 0, 0, 0], ["Cu", "6k", 0.3347, 0, 0.5]], "relaxed_in": "r²SCAN", "starting_structure": "a calculated one from the Alexandria database"}, "ground_state": {"method": "r²SCAN", "program": "dft", "energy_above_hull_meV_per_atom": 39, "magnetic_order": "none"}, "notes_on_the_results": {"notes": ["The free electrons' plasma energy is 4.41 eV (4.2 across c and 4.8 along c). The plasmon is given for light polarised along c, where the crystal conducts best. That polarisation's ε₁ first rises through zero at 0.65 eV, but with an ε₂ of 52 that is too damped to count as a plasmon. The lowest zero that is sharp, or has little loss, is the plasmon at 14.30 eV.", "For light polarised along c, the ε₂ of the transitions between bands is already over 1 at 0.3 eV, the lowest energy that is looked at, so no onset is given. A clear window, in which it stays under 1 just above the plasmon, is looked for only where the plasmon lies under 5 eV.", "At 633 nm, by axis, ε is −7.7 + 18i across c and −26 + 43i along c. Depending on the polarisation, it reflects 62% across c and 76% along c, a contrast of 15 points by the unrounded values.", "The absorption of a small sphere of it in water has no strong, clear peak between 0.5 and 5 eV, but rises to 85 μm² per μm³ by 5 eV. The sphere's plasmon needs ε₁ near −3.5 and a small ε₂.", "From 5.35 eV to 6.89 eV, ε₁ is negative for one polarisation and positive for another, and that is the widest of several such stretches. But to count as hyperbolic it has to be larger in size than ε₂ in both, and no such range is 0.05 eV wide. Within that stretch it comes nearest at 5.72 eV, where ε is 1.2 + 5.3i across c and −3.5 + 7.7i along c."]}, "run_times": {"this_property": ["r²SCAN single point with independent-particle optics (9 atoms, 540 k-points, 149 bands, k·p interpolation between the k-points): 2.0 min on 4 vCPUs (AMD EPYC)."]}}